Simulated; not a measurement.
{"step": "CCCCC* → CCC* + C2*", "face": "Al₃Ti(110)", "about": "Part of a survey of atoms and small clusters of C, B, Si and P, some with N or O, which a precursor or co-reactant might leave in the thermal atomic layer deposition of Al3Ti on itself. The slab was cut from the crystal at rev-vdW-DF2's lattice (a = 3.833, c = 8.610 Å), and is 8.1 Å thick, with its lowest 57% of atoms held and Al outermost. In rev-vdW-DF2 it had the lowest surface energy of 23 endings of 9 low-index faces that aren't polar, each in its smallest cell, at chemical potentials midway between those of the film's equilibria with its two neighbouring solids. In rev-vdW-DF2's tests of this slab with Cl, CO and an adatom, a finer k-mesh than the energies' moved an energy of adsorption by up to 0.03 eV (1.9%), a wider cell (where the site was the same) by 0.007 eV (0.5%), and more held layers by 0.07 eV (4.5%), where the percentages are of those energies' mean size.", "method": "Plane-wave PAW DFT in our DFT code. rev-vdW-DF2 made the structures and vibrations, from starts that learned potentials proposed, and r²SCAN+rVV10, optB88-vdW and RPBE are single points on those structures. optB88-vdW is close kin to rev-vdW-DF2, so their agreement shows little, and RPBE has no dispersion, so it binds large fragments too weakly. A star marks what is adsorbed. Each fragment is alone in its cell on a clean face, where a film that grows is crowded and rough. Energies are electronic, with no zero-point energy unless they say so. The slab is Al66Ti18, with its lowest 48 atoms held, in a cell of 1.40 nm² by 22.5 Å, with a dipole correction. Its k-mesh is 2×2 shifted for structures and 3×3 shifted for energies, which are extrapolated from a Gaussian smearing of 0.2 eV. Each energy had a search for lower electronic states. rev-vdW-DF2's also tested for a magnet, and the other methods have spin only where it found one. Wavenumbers are with the slab held still, so by the reduced mass the stretch of a bond to one of its atoms is too low, by up to about half where that atom is much the lighter. Reactants and products are each at their lowest found, and apart, from runs that aren't among those timed here. Atoms count as bonded within 1.22 times the sum of their covalent radii plus 0.1 Å, and hollows of different stacking aren't told apart.", "search": "The learned potential PET-MAD began 18 scans and 40 guesses with the bonds half made, and refined the lowest, which it also tried at 24 other places. Another learned potential climbed from 32 copies of the lowest tops. DFT tried 4 of the lowest paths, and a lower one may exist. Moves between sites and conformers are taken to be faster than the step. One calculator jumped between all these structures, which is the likely cause of any warning on its trajectory's energy.", "known_errors": ["Against 15 barriers of small molecules on Ru, Rh, Ir and NiAl, derived from measurements (three are those of functionals that match molecular beams, one of them RPBE), the mean absolute error was 0.41 eV (46% of the mean size) in rev-vdW-DF2, 0.50 (55%) in r²SCAN+rVV10, 0.35 (39%) in optB88-vdW and 0.16 (18%) in RPBE. On average rev-vdW-DF2 put the 7 from the gas 0.56 eV (77%) too low, the 5 splittings on the surface 0.29 eV (31%) too low and the 3 recombinations 0.28 eV (22%) too high. In rev-vdW-DF2, 29 differences between them of over 0.2 eV (0.87 on average) were 58% off, and 86% had the right sign. So rev-vdW-DF2 missed our pass mark (0.2 eV and 25%, with differences under 50% off and 85% right in sign). RPBE met it. Trends between faces are barely tested. No measured case had a halogen, a precursor or a large ligand, or was on Mo or a silicide.", "No measured case had B, Si, P, a bare cluster or a C–C scission, and the error in an energy of formation grows with each atom.", "A random 162 steps were searched again on PET-MAD alone, about three times as hard and from another seed. In rev-vdW-DF2 its top was over 0.1 eV lower (about 14% of a typical barrier) in 24, and that much higher in 11. Only 10 of the lower ones were converged saddles that lead to the products, and those were at most 0.5 eV lower.", "As a test of the program alone, VASP made r²SCAN+rVV10 single points on the same structures for 1099 steps of smaller fragments without spin. Its barriers differed from our DFT code's by a mean 0.004 eV (0.6% of their mean size), and by at most 0.03."], "outcome": "The top is a saddle that was converged on DFT's forces, with a negative curvature along its mode. DFT relaxations from its two sides gave the structures before and after it. Those could stop at 0.05 eV/Å, so either may be a shelf and no true minimum.", "top_above_the_reactants_eV": {"rev-vdW-DF2": 1.09, "r²SCAN+rVV10": 1.04, "optB88-vdW": 1.04, "RPBE": 1.06, "range": "0.05 eV, 5% of their mean size (0.05 eV without RPBE)"}, "reaction_energy_eV": {"rev-vdW-DF2": -0.58, "r²SCAN+rVV10": -0.76, "optB88-vdW": -0.68, "RPBE": -0.78, "range": "0.20 eV, 29% of their mean size (0.18 eV without RPBE)", "signs": "agree"}, "rates": {"about": "By transition-state theory, at kT/h over the highest in free energy of the top and the two sides, with no tunnelling, diffusion or count of equivalent paths. Where two fragments meet, a constant is per site, and is to be multiplied by both coverages. The adsorbate's atoms vibrate harmonically on a rigid slab, with imaginary modes and those under 50 cm⁻¹ raised to that, which understates the entropy of what is loosely bound.", "°C": [200, 300, 400], "forward": {"rev-vdW-DF2_zero_point_change_to_the_top_eV": -0.06, "rev-vdW-DF2_prefactor_over_the_top_at_300_°C_per_s": "2.2e+13", "log10_rate_constant_per_s": {"rev-vdW-DF2": [2.3, 4.3, 5.7], "r²SCAN+rVV10": [2.8, 4.7, 6.1], "optB88-vdW": [2.9, 4.8, 6.1], "RPBE": [2.6, 4.5, 5.9], "range": [0.6, 0.5, 0.4], "range_without_RPBE": [0.6, 0.5, 0.4]}}, "backward": {"rev-vdW-DF2_zero_point_change_to_the_top_eV": -0.02, "rev-vdW-DF2_prefactor_over_the_top_at_300_°C_per_s": "7.9e+12", "log10_rate_constant_per_s": {"rev-vdW-DF2": [-4.7, -1.6, 0.6], "r²SCAN+rVV10": [-6.1, -2.7, -0.4], "optB88-vdW": [-5.2, -2.0, 0.2], "RPBE": [-6.6, -3.1, -0.7], "range": [1.9, 1.5, 1.3], "range_without_RPBE": [1.4, 1.1, 1.0]}}}, "in_rev-vdW-DF2": {"apart": {"CCCCC*": "C to 2 Al and 1 Ti; C to 1 Al and 1 Ti (×2); C to 2 Al; C to 3 Al and 1 Ti", "C2*": "C to 2 Al and 1 Ti (×2)", "CCC*": "C to 2 Al and 1 Ti (×2); C to 1 Ti"}, "along_the_path": {"before": {"eV_against_the_top_on_the_structures_mesh": -1.08, "parting_C3–C4_Å": 1.47, "bonded": "C to 2 Al and 1 Ti; C to 1 Al and 1 Ti (×2); C to 2 Al; C to 3 Al and 1 Ti"}, "top": {"eV_against_the_top_on_the_structures_mesh": 0.0, "parting_C3–C4_Å": 2.15, "bonded": "C to 2 Al and 1 Ti; C to 1 Al and 1 Ti (×2); C to 3 Al; C to 3 Al and 1 Ti"}, "after": {"eV_against_the_top_on_the_structures_mesh": -1.31, "parting_C3–C4_Å": 3.4, "bonded": "C to 2 Al and 1 Ti (×2); C to 1 Ti; C to 3 Al; C to 3 Al and 1 Ti"}}, "at_the_top": {"bonds_to_the_slab_Å": {"C1–Al(s)": [1.88, 2.04], "C1–Ti(s)": [2.38], "C2–Ti(s)": [2.23], "C2–Al(s)": [2.51], "C3–Al(s)": [1.9], "C3–Ti(s)": [2.5], "C4–Al(s)": [2.08, 2.12, 2.42], "C5–Al(s)": [2.03, 2.18, 2.26], "C5–Ti(s)": [2.1]}, "own_bonds_Å": {"C1–C2": 1.35, "C2–C3": 1.33, "C4–C5": 1.36}, "bader_charge_e": "not given, as its basins were doubtful", "work_function_eV": {"clean": 4.3, "with_it": 4.34}, "d_band_centre_of_the_bonded_atoms_when_clean_eV": 1.23, "largest_move_of_a_slab_atom_Å": 0.59, "wavenumbers_cm-1": "474i 207 244 267 355 384 421 447 484 526 541 583 1243 1261 1624", "structure_Å": "C1 0.00 0.00 0.79; C2 0.22 1.32 0.98; C3 1.21 2.20 0.83; C4 2.85 0.83 0.59; C5 4.08 1.22 0.17; Ti(s) 0.23 1.20 -1.25; Al(s) -1.28 -1.20 0.12; Al(s) 1.75 -0.90 0.27; Al(s) -1.00 3.30 0.05; Al(s) 1.85 3.90 0.26; Al(s) 2.91 1.25 -1.50; Al(s) 4.42 -0.93 0.03; Ti(s) 5.67 1.26 -1.22; Al(s) 4.50 3.44 0.01"}}, "run_times": ["a search for a fragment's poses with the learned potential PET-MAD (89 atoms): 408 s on 16 vCPUs (AMD EPYC).", "a search for a step's saddles with the learned potential PET-MAD (89 atoms): 418 s on 16 vCPUs (Intel Xeon).", "rev-vdW-DF2 search for a saddle and its ends in our DFT code, with the learned potential PET-MAD choosing the steps, 2 runs (89 atoms): 397 to 742 s each on 16 vCPUs (Intel Xeon).", "rev-vdW-DF2 relaxation of a slab in our DFT code (84 atoms): 22 s on 16 vCPUs (AMD EPYC).", "rev-vdW-DF2 single point on a slab in our DFT code, with a search for lower electronic states, 3 runs (84 to 89 atoms): 23 to 533 s each on 16 vCPUs (AMD EPYC, Intel Xeon).", "r²SCAN+rVV10 single point on a slab in our DFT code, with a search for lower electronic states, 2 runs (84 to 89 atoms): 110 to 146 s each on 16 vCPUs (AMD EPYC, Intel Xeon).", "optB88-vdW single point on a slab in our DFT code, with a search for lower electronic states, 2 runs (84 to 89 atoms): 43 to 54 s each on 16 vCPUs (AMD EPYC, Intel Xeon).", "RPBE single point on a slab in our DFT code, with a search for lower electronic states, 2 runs (84 to 89 atoms): 31 to 41 s each on 16 vCPUs (AMD EPYC, Intel Xeon).", "searches for saddles and their ends with a learned potential, and not DFT (89 atoms): 16 s on one shared H100.", "rev-vdW-DF2 force constants of an adsorbate by finite differences in our DFT code (89 atoms): 833 s on 16 vCPUs (Intel Xeon)."]}